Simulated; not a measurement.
{"formula": "Rb2BeHfSe4", "space_group": "Fddd", "property": "relaxed structure and formation energy", "method": {"name": "r²SCAN+rVV10", "program": "dft"}, "notes": ["A learned potential took the relaxation's first steps, and DFT finished it. No distortion of lower symmetry was looked for, except any that an order of spins or orbitals brings, so the crystal may be unstable against one.", "The values with spin–orbit coupling rest on a further run, with no atom moved. All the others leave it out.", "The hull is built from a list of measured and predicted phases of these elements, in the same method. Most of those were relaxed by a learned potential and then loosely by DFT, which in a few left the potential's cell as it was.", "In our tests the cohesive energies of 22 transition metals missed by 0.4 eV per atom on average, and a compound carries its elements' errors in proportion.", "The formation energy is relative to bcc Rb, hcp Be, hcp Hf and trigonal Se.", "Our list of phases has no other structure of this formula, so none was compared.", "The gap in r²SCAN+rVV10 is typically 20 to 30% too narrow, by our tests."], "values": {"formation_energy_eV_per_atom": -1.348, "energy_above_hull_meV_per_atom": 64, "cohesive_energy_eV_per_atom": 4.23, "band_gap_eV": 2.78, "gap_is_direct": false, "least_direct_gap_eV": 2.83, "density_g_per_cm3": 4.49, "volume_Å3_per_atom": 31.19, "magnetic_order": "none", "formation_energy_with_spin_orbit_eV_per_atom": -1.348, "band_gap_with_spin_orbit_eV": 2.76, "least_direct_gap_with_spin_orbit_eV": 2.82, "dimensions_of_bonding": 3, "is_polar": false, "nearest_neighbours_Å": {"Be–Se": 2.3, "Hf–Se": 2.48, "Rb–Se": 3.51}, "neighbours": {"Rb": "8 Se at 3.51 to 3.76 Å", "Be": "4 Se at 2.30 Å and 2 Hf at 2.91 Å [BeSe₄ tetrahedron]", "Hf": "4 Se at 2.48 Å and 2 Be at 2.91 Å [HfSe₄ tetrahedron, angles 100 to 115°]", "Se": "1 Be at 2.30 Å, 1 Hf at 2.48 Å and 4 Rb at 3.51 to 3.76 Å"}, "lowest_mixture_of_other_formulas": [{"formula": "Rb2HfSe3", "space_group": "Pnma", "share_of_atoms": 0.75, "formation_energy_eV_per_atom": -1.569, "structure_is_from": "Alexandria"}, {"formula": "BeSe", "space_group": "F-43m", "share_of_atoms": 0.25, "formation_energy_eV_per_atom": -0.943, "structure_is_from": "the Materials Project"}], "energy_above_that_mixture_meV_per_atom": 64}, "structure": {"origin_choice": 2, "cell": {"a": 5.822, "b": 13.837, "c": 24.781}, "sites": [["Rb", "16g", 0.125, 0.125, 0.447], ["Be", "8a", 0.125, 0.125, 0.125], ["Hf", "8b", 0.125, 0.125, 0.625], ["Se", "32h", 0.1005, 0.2775, 0.3214]], "relaxed_in": "r²SCAN+rVV10", "before_relaxation": {"source": "a calculated one from the Alexandria database", "space_group": "Fddd", "origin_choice": 2, "cell": {"a": 5.854, "b": 14.426, "c": 25.486}, "sites": [["Rb", "16g", 0.125, 0.125, 0.4467], ["Be", "8a", 0.125, 0.125, 0.125], ["Hf", "8b", 0.125, 0.125, 0.625], ["Se", "32h", 0.099, 0.2806, 0.3226]]}}, "notes_on_the_results": {"notes": ["Through its 4 Se, Be shares edges with 2 Hf. Through its 4 Se, Hf shares edges with 2 Be. That count leaves out Rb.", "No moments survive from a start with parallel spins.", "The band gap is indirect, from Γ to a point near k = (0.07, 1, 1). The least direct gap lies at Γ. Here k is in the reciprocal axes of the conventional cell."], "on_the_method": {"known_error": "On compounds with a large volume per atom in our tests, it missed measured formation enthalpies by 0.06 eV per atom and volumes by 1.7% on average. Its competing phases and elements may have used any of our builds. Put on one zero, their energies agreed within 0.13 meV per atom in nine of ten, but about one magnetic run in fifty ended in another state."}}, "run_times": {"relaxation_and_ground_state": ["The learned potential PET-MAD, first guess at the structure, which DFT may not use (16 atoms): 9 s on 4 vCPUs (AMD EPYC).", "r²SCAN+rVV10 single point, 2 runs (16 atoms): 21 s (15 k-points) and 45 s (20 k-points, spin-polarised) on 4 vCPUs (Intel Xeon).", "r²SCAN+rVV10 single point (16 atoms, 80 k-points): 14 s on 16 vCPUs (Intel Xeon).", "r²SCAN+rVV10 relaxation (16 atoms, 20 k-points, 5 steps): 15 s on 16 vCPUs (Intel Xeon).", "r²SCAN+rVV10 single point with band energies, 2 runs (16 atoms, 20 k-points): 12 s (bands at 15 k-points) and 14 s (bands at 45 k-points) on 16 vCPUs (Intel Xeon).", "r²SCAN+rVV10 single point with band energies (16 atoms, 20 k-points, bands at 8 k-points): 21 s on 4 vCPUs (Intel Xeon).", "r²SCAN+rVV10+SOC single point with band energies (16 atoms, 15 k-points, bands at 8 k-points): 21 s on 16 vCPUs (Intel Xeon).", "Together these used 27 vCPU-minutes."]}}